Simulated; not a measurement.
{"formula": "Rb2NaScI6", "space_group": "Fm-3m", "property": "Bader charges", "method": {"name": "r²SCAN+rVV10, with Bader's analysis of the density", "program": "our DFT code", "known_error": "In our tests on over 100 crystals, our DFT code's and VASP's mean charges of an element differed by 0.01 e in the median, and by about 0.3 e at most, in perchlorates, where our DFT code's match a calculation with all the electrons."}, "notes": ["A Bader charge is not an oxidation state: in a salt it's usually smaller, and in an alloy it also counts how the atoms share the space.", "Our own script averages the atoms' charges, and gives any maximum of the density on a bond between two like atoms of a non-metal or metalloid to those atoms.", "The values leave out spin–orbit coupling.", "The remaining notes are on the crystal's structure and ground state.", "The gap of a halide in r²SCAN+rVV10 is typically 25 to 35% too narrow, by our tests.", "With spin–orbit coupling a gap in r²SCAN+rVV10 is usually too narrow, so it needn't be nearer the real one than the gap without."], "structure": {"cell": {"a": 11.816}, "sites": [["Rb", "8c", 0.25, 0.25, 0.25], ["Na", "4a", 0, 0, 0], ["Sc", "4b", 0.5, 0.5, 0.5], ["I", "24e", 0.2578, 0, 0]], "relaxed_in": "r²SCAN+rVV10", "starting_structure": "a calculated one from the Materials Project"}, "values": {"mean_charges_e": {"Rb": 0.88, "Na": 0.86, "Sc": 1.82, "I": -0.74}, "mean_basin_volumes_Å3": {"Rb": 34.3, "Na": 9.2, "Sc": 11.2, "I": 53.8}}, "ground_state": {"method": "r²SCAN+rVV10", "program": "our DFT code", "energy_above_hull_meV_per_atom": 37, "magnetic_order": "none"}, "run_times": {"this_property": ["Our DFT code, r²SCAN+rVV10 single point with Bader charges (10 atoms, 5×5×5 k-mesh): 31 s on 4 vCPUs (Intel Xeon)."]}}